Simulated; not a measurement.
{"formula": "MoMnNi6", "space_group": "P4/mmm", "property": "relaxed structure and formation energy", "method": {"name": "r²SCAN", "program": "dft", "known_error": "On magnetic metals in our tests, it missed measured formation enthalpies by 0.08 eV per atom and volumes by 2% on average. Its competing phases and elements may have used any of our builds. Put on one zero, their energies agreed within 0.13 meV per atom in nine of ten, but about one magnetic run in fifty ended in another state."}, "notes": ["A learned potential took the relaxation's first steps, and DFT finished it. No distortion of lower symmetry was looked for, except any that an order of spins or orbitals brings, so the crystal may be unstable against one.", "The hull is built from a list of measured and predicted phases of these elements, in the same method. Most of those were relaxed by a learned potential and then loosely by DFT, which in a few left the potential's cell as it was.", "In our tests the cohesive energies of 22 transition metals missed by 0.4 eV per atom on average, and a compound carries its elements' errors in proportion.", "The states at the Fermi level are averaged over about 0.1 eV.", "A label such as Ni1 counts that element's sites, in the structure's order.", "The formation energy is relative to bcc Mo, antiferromagnetic δ-Mn (lower in r²SCAN than its usual form) and ferromagnetic fcc Ni.", "Our list of phases has no other structure of this formula, so none was compared.", "r²SCAN can give a metal moments that are too large, or that the real one lacks, and can choose the wrong order."], "caution": "Some of these results are doubtful; see the notes after them.", "values": {"formation_energy_eV_per_atom": -0.093, "energy_above_hull_meV_per_atom": 36, "cohesive_energy_eV_per_atom": 4.69, "band_gap_eV": 0.0, "states_at_fermi_level_per_eV_per_atom": 0.36, "unenhanced_sommerfeld_coefficient_mJ_per_K2_per_mol_of_atoms": 0.86, "density_g_per_cm3": 9.15, "volume_Å3_per_atom": 11.41, "magnetic_order": "antiferromagnetic", "kind_of_order_is_decided_in_this_method": false, "net_moment_μB_per_formula_unit": 0.0, "dimensions_of_bonding": 3, "is_polar": false, "nearest_neighbours_Å": {"Mo–Ni": 2.51, "Ni–Ni": 2.51, "Mn–Ni": 2.53}, "neighbours": {"Mo": "12 Ni (8 at 2.51 and 4 at 2.53 Å) [cuboctahedron]", "Mn": "12 Ni (4 at 2.53 and 8 at 2.54 Å) [cuboctahedron]", "Ni1": "8 Ni at 2.51 Å and 4 Mo at 2.53 Å [cuboctahedron]", "Ni2": "4 Mn at 2.53 Å and 8 Ni at 2.54 Å [cuboctahedron]", "Ni3": "2 Mo at 2.51 Å, 8 Ni (2 at 2.51, 4 at 2.53 and 2 at 2.54 Å) and 2 Mn at 2.54 Å [cuboctahedron]"}, "shortest_distances_of_other_pairs_Å": {"Mo–Mn": 3.57, "Mo–Mo": 3.58, "Mn–Mn": 3.58}, "lowest_mixture_of_other_formulas": [{"formula": "MnNi3", "space_group": "Pm-3m", "share_of_atoms": 0.5, "formation_energy_eV_per_atom": -0.203, "structure_is_from": "the Materials Project"}, {"formula": "MoNi3", "space_group": "Pmmn", "share_of_atoms": 0.5, "formation_energy_eV_per_atom": -0.054, "structure_is_from": "the Materials Project"}], "energy_above_that_mixture_meV_per_atom": 36}, "structure": {"cell": {"a": 3.577, "c": 7.135}, "sites": [["Mo", "1a", 0, 0, 0], ["Mn", "1b", 0, 0, 0.5], ["Ni", "1c", 0.5, 0.5, 0], ["Ni", "1d", 0.5, 0.5, 0.5], ["Ni", "4i", 0, 0.5, 0.2468]], "relaxed_in": "r²SCAN", "before_relaxation": {"source": "a calculated one from the Alexandria database", "space_group": "P4/mmm", "cell": {"a": 3.609, "c": 7.207}, "sites": [["Mo", "1a", 0, 0, 0], ["Mn", "1b", 0, 0, 0.5], ["Ni", "1c", 0.5, 0.5, 0], ["Ni", "1d", 0.5, 0.5, 0.5], ["Ni", "4i", 0, 0.5, 0.2482]]}}, "notes_on_the_results": {"notes": ["The magnetic order is undecided, since the lowest states are too close to rank with confidence."]}, "run_times": {"relaxation_and_ground_state": ["The learned potential PET-OMat, first guess at the structure, which DFT may not use (8 atoms): 11 s on 4 vCPUs (AMD EPYC).", "r²SCAN single point, 8 runs (spin-polarised): from 10 s (8 atoms, 100 k-points) to 39 s (16 atoms, 256 k-points, light settings) on 4 vCPUs (AMD EPYC), summing to 3.0 min.", "r²SCAN single point, 5 runs (spin-polarised): from 11 s (16 atoms, 256 k-points, light settings) to 39 s (32 atoms, 128 k-points, light settings) on 16 vCPUs (AMD EPYC), summing to 1.9 min.", "r²SCAN relaxation, 2 runs (spin-polarised): 11 s (8 atoms, 432 k-points, 4 steps) and 39 s (16 atoms, 484 k-points, 5 steps) on 16 vCPUs (AMD EPYC).", "r²SCAN single point with band energies (16 atoms, 484 k-points, bands at 141 k-points, spin-polarised): 45 s on 16 vCPUs (AMD EPYC).", "Together these used 69 vCPU-minutes."]}}